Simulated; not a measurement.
{"formula": "K6MnF8", "space_group": "Fm-3m", "property": "refractive index and optical absorption", "method": {"name": "r²SCAN+U by independent particles, moved to HSE06's gap, without excitons, local fields, phonons or spin–orbit coupling", "program": "dft", "known_error": "We have no test on magnets, and in our tests on 54 other crystals with direct gaps over 1.2 eV, it missed the refractive index measured below the gap by 3% on average."}, "notes": ["In a magnet one shift for all transitions is crude, and those within an ion's own shell, which colour many such crystals, are missing.", "The onsets share the error of HSE06's gap. We have no test on such salts of divalent manganese, and in our tests on ten ionic halides without moments, to which it gave 4 to 6 eV, HSE06 was 1.1 to 2.6 eV narrower than the measured band gap.", "The remaining notes are on the crystal's structure and ground state.", "In our tests on five chlorides and bromides, the gap in r²SCAN with a U was up to 1.5 eV too narrow. We have tested no fluoride, whose gap may be several eV too narrow.", "r²SCAN+U can choose the wrong magnetic order, or give one to a crystal that really has none."], "caution": "The crystal's structure or ground state is in some doubt; see the notes after the results.", "structure": {"cell": {"a": 10.476}, "sites": [["K", "24d", 0, 0.25, 0.25], ["Mn", "4a", 0, 0, 0], ["F", "8c", 0.25, 0.25, 0.25], ["F", "24e", 0.2053, 0, 0]], "relaxed_in": "r²SCAN+U (U = 1.7 eV on Mn)", "starting_structure": "a calculated one, made by putting other elements into a structure from the Materials Project or the Crystallography Open Database and relaxing it with the learned potential PET-OMat"}, "values": {"refractive_index_at_long_wavelengths": 1.39, "electronic_permittivity": 1.92, "refractive_index_at_589_nm": 1.39, "abbe_number": 84, "onset_of_direct_absorption_at_1_per_μm_eV": 5.56, "onset_above_band_gap_eV": 1.02, "onset_of_direct_absorption_at_10_per_μm_eV": 8.54, "direct_absorption_at_589_nm_per_μm": 0, "efficiency_of_an_ideal_solar_cell_0.5_μm_thick_by_direct_absorption_percent": 0.0}, "ground_state": {"method": "r²SCAN+U", "program": "dft", "energy_above_hull_meV_per_atom": 14, "magnetic_order": "ferromagnetic", "kind_of_order_is_decided_in_this_method": false}, "notes_on_the_results": {"notes": ["Every transition is moved up by 1.01 eV, which makes the least direct gap 4.56 eV, as in HSE06. That is also its band gap, to within 0.02 eV.", "The transition across r²SCAN+U's least direct gap, at Γ, is forbidden or nearly so: its Kane energy 2|p|²/m is under 0.01 eV. The first transition at that point whose mean Kane energy is 1 eV or more lies 2.94 eV higher.", "Direct absorption that is under 1 per μm, but can still matter in a thick piece, begins at the least direct gap of 4.56 eV.", "Up to 12 eV, the mean ε₂, smoothed by 0.1 eV, has peaks of 0.41 at 8.9 eV and 1.3 at 10.0 eV.", "The remaining notes are on the crystal's structure and ground state.", "The magnetic order is undecided, since the lowest states are too close to rank with confidence. The spins lie 7.4 Å or more apart and hardly couple, so they would be paramagnetic at all but the lowest temperatures.", "The gap depends on the order: in r²SCAN+U and on the same k-points, another state, with opposed spins and no net moment, has a gap that is 0.08 eV wider."]}, "run_times": {"this_property": ["HSE06 single point with band energies (15 atoms, 16 k-points, bands at 2 k-points, spin-polarised): 13 s on 16 vCPUs (AMD EPYC).", "r²SCAN+U single point with independent-particle optics (15 atoms, 128 k-points, 127 bands, k·p interpolation between the k-points, spin-polarised): 32 s on 4 vCPUs (AMD EPYC).", "r²SCAN+U single point with independent-particle optics (15 atoms, 128 k-points, 1 k-point for the optics, 36 empty bands, spin-polarised): 19 s on 4 vCPUs (AMD EPYC).", "Together these used 6.9 vCPU-minutes."]}}